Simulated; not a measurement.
{"formula": "ZnSiO3", "space_group": "R-3", "property": "spin–orbit splittings at the band edges", "method": {"name": "r²SCAN with spin–orbit coupling", "program": "dft", "known_error": "In our tests on 11 semiconductors with no atom heavier than tellurium, r²SCAN's split-off energies were typically 5% under the measured ones (in Carrier and Wei, arXiv:cond-mat/0403409), while its gaps are usually too narrow, and its spin splittings have had only one test against measurement (Sakano et al., arXiv:1205.3005)."}, "notes": ["The bands, and so the gap, were made self-consistent with spin–orbit coupling, with no atom moved.", "The crystal has an inversion, which with time reversal keeps every level twofold, so no band's spins are split.", "Coordinates of k are in the reciprocal axes of the conventional cell.", "The remaining notes are on the crystal's structure and ground state.", "The gap in r²SCAN is typically 20 to 30% too narrow, by our tests."], "values": {"r²SCAN_gap_without_the_coupling_eV": 4.72, "r²SCAN_gap_with_the_coupling_eV": 4.72, "valence_top_at": "near k = (0.16, 0.09, 0.22)", "conduction_bottom_at": "Γ", "valence_spin_splitting_meV": 0, "valence_spin_splitting_coefficient_α_eV_Å": 0, "conduction_spin_splitting_meV": 0, "conduction_spin_splitting_coefficient_α_eV_Å": 0}, "structure": {"cell": {"a": 4.748, "c": 13.776}, "sites": [["Zn", "6c", 0, 0, 0.132], ["Si", "6c", 0, 0, 0.3397], ["O", "18f", 0.0091, 0.3815, 0.9281]], "relaxed_in": "r²SCAN", "starting_structure": "a calculated one from the Open Quantum Materials Database"}, "ground_state": {"method": "r²SCAN", "program": "dft", "energy_above_hull_meV_per_atom": 115, "magnetic_order": "none"}, "notes_on_the_results": {"notes": ["Without the coupling, neither edge is a threefold level that lies clear of the other bands, so no split-off energy is given.", "The remaining notes are on the crystal's structure and ground state.", "Another structure of this formula, a measured one (COD 2106565) in space group C2/c, lies 88 meV per atom below the crystal."]}, "run_times": {"this_property": ["r²SCAN+SOC single point with band energies (10 atoms, 100 k-points, with a search for the band edges): 56 s on 16 vCPUs (Intel Xeon)."]}}